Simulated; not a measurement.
{"formula": "Y6Ru5Zn", "space_group": "Cmmm", "property": "Mössbauer parameters", "of": {"nucleus": "99Ru"}, "method": {"name": "r²SCAN", "program": "dft", "known_error": "In our tests its isomer shifts missed 11 measured ones by 0.06 mm/s on average, of a range of 1.9."}, "notes": ["The parameters are for atoms at rest. Velocities are for the γ ray of 89.4 keV. The coupling is eQVzz, for the excited level's tabulated quadrupole moment Q of +231 mb (Stone, IAEA, INDC(NDS)-0833, 2021). A site's number counts its element's sites in the structure's order.", "The isomer shift is against Ru metal, from the density at the nucleus by a straight line that is fitted to the measured shifts of 11 sites. Four of those are complex ions, which we calculated in salts of our own choice. We haven't compared this nucleus's calculated couplings with measured ones."], "structure": {"cell": {"a": 4.838, "b": 14.48, "c": 6.824}, "sites": [["Y", "4k", 0, 0, 0.2414], ["Y", "8n", 0, 0.3299, 0.2467], ["Ru", "2b", 0.5, 0, 0], ["Ru", "4i", 0, 0.1661, 0], ["Ru", "4j", 0, 0.1643, 0.5], ["Zn", "2c", 0.5, 0, 0.5]], "relaxed_in": "r²SCAN", "starting_structure": "a calculated one from the Alexandria database"}, "values": {"sites": {"Ru1": {"isomer_shift_mm_per_s": -0.12, "quadrupole_coupling_mm_per_s": 0.41, "Vzz_1e21_V_per_m2": 5.26, "asymmetry": 0.22, "Vzz_axis": "along c"}, "Ru2": {"isomer_shift_mm_per_s": -0.18, "quadrupole_coupling_mm_per_s": 0.05, "Vzz_1e21_V_per_m2": 0.61, "asymmetry": 0.21, "Vzz_axis": "along b"}, "Ru3": {"isomer_shift_mm_per_s": -0.14, "quadrupole_coupling_mm_per_s": -0.21, "Vzz_1e21_V_per_m2": -2.65, "asymmetry": 0.01, "Vzz_axis": "along c"}}, "mean_isomer_shift_mm_per_s": -0.15}, "ground_state": {"method": "r²SCAN", "program": "dft", "energy_above_hull_meV_per_atom": 5, "magnetic_order": "none"}, "notes_on_the_results": {"notes": ["At Ru2, a coarser mesh of k-points changes the quadrupole coupling by 0.01 mm/s.", "By Löwdin's projections, Ru1's d orbitals hold 7.60 electrons, and dxy + dx²−y² − (dxz + dyz)/2 − dz² is +0.01, with z along the axis of Vzz; Ru2's d orbitals hold 7.56 electrons, and dxy + dx²−y² − (dxz + dyz)/2 − dz² is −0.01, with z along the axis of Vzz; Ru3's d orbitals hold 7.61 electrons, and dxy + dx²−y² − (dxz + dyz)/2 − dz² is +0.02, with z along the axis of Vzz. These counts move charge from anions to cations, so they compare only between sites with like neighbours, and to about 0.03 electron. A positive imbalance makes Vzz more positive, but uneven p orbitals, which aren't counted, often outweigh it."]}, "run_times": {"this_property": ["r²SCAN single point with electric field gradients, 2 runs (12 atoms): 13 s (420 k-points) and 22 s (900 k-points) on 16 vCPUs (AMD EPYC).", "r²SCAN single point (12 atoms, 420 k-points): 12 s on 16 vCPUs (AMD EPYC).", "Together these used 13 vCPU-minutes."]}}